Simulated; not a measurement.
{"formula": "RbEu(SeO4)2", "space_group": "C2/m", "property": "Mössbauer parameters", "of": {"nucleus": "151Eu"}, "method": {"name": "r²SCAN", "program": "dft", "known_error": "In our tests its isomer shifts missed 26 measured ones by 1.3 mm/s on average, of a range of 14."}, "notes": ["The parameters are for atoms at rest. Velocities are for the γ ray of 21.54 keV. The coupling is eQVzz, for the ground level's tabulated quadrupole moment Q of +903 mb (Stone, IAEA, INDC(NDS)-0833, 2021).", "The isomer shift is against EuF₃, from the density at the nucleus by a straight line that is fitted to the measured shifts of 26 sites. It spreads the shifts of Eu(II) about half as widely again as they are measured. For Eu(III) it has held only in oxides and a fluoride. Beside Cl and Br, r²SCAN left that ion partly divalent, and its shift 4 mm/s too low. We haven't compared this nucleus's calculated couplings with measured ones.", "Spin–orbit coupling is left out, which can move the gradients at and beside Eu. In our tests it moved some heavy elements' by next to nothing, and Bi's in Bi₂Se₃ by over half.", "The gradients are those of the magnetic state, whose order, uneven filling of the orbitals or slight distortion can give a site a gradient or an asymmetry that the structure's symmetry forbids.", "The line was fitted to shifts from −13.6 to +0.8 mm/s, so one outside that range may be further off.", "The remaining notes are on the crystal's structure and ground state.", "r²SCAN puts Eu's filled 4f levels too high, which narrows the gap of a compound of divalent Eu or closes it, and its volume can be 5% too small. It also binds trivalent Eu too weakly, by about 0.6 eV for each Eu atom beyond its usual error, in our test against measurement.", "Beside the open 4f shell of trivalent Ce, Eu or Yb, the gap in r²SCAN usually opens at the 4f levels, and was 4 to 8 times too narrow in our tests on five oxides.", "r²SCAN can choose the wrong magnetic order, or give one to a crystal that really has none."], "caution": "The crystal's structure or ground state is in some doubt; see the notes after the results.", "structure": {"cell": {"a": 8.916, "b": 5.832, "c": 8.615, "beta": 93.6}, "sites": [["Rb", "2a", 0, 0, 0], ["Eu", "2c", 0, 0, 0.5], ["Se", "4i", 0.3785, 0, 0.7194], ["O", "4i", 0.2498, 0, 0.5729], ["O", "4i", 0.3116, 0, 0.8893], ["O", "8j", 0.0165, 0.2695, 0.3025]], "relaxed_in": "r²SCAN", "starting_structure": "a guess, made by putting other elements into another crystal's structure, and relaxing or resizing it with learned potentials"}, "values": {"sites": {"Eu": {"isomer_shift_mm_per_s": 1.3, "quadrupole_coupling_mm_per_s": null}}}, "ground_state": {"method": "r²SCAN", "program": "dft", "energy_above_hull_meV_per_atom": 0, "magnetic_order": "ferromagnetic", "kind_of_order_is_decided_in_this_method": false}, "notes_on_the_results": {"notes": ["At Eu the calculation gives a quadrupole coupling eQVzz of −9.29 mm/s, from Vzz = −7.39 at 40° to its shortest bond (to O) and η = 0.21, with Vzz in 10²¹ V/m².", "No quadrupole coupling is given as a value, since the f shell isn't half full, and this calculation can't be relied on for which of its orbitals are filled.", "No hyperfine field is given, since in our tests at Eu and Gd its contact part was 3 to 8 times the whole measured field.", "The remaining notes are on the crystal's structure and ground state.", "Its Eu has a moment of about 6 μB, which marks it as trivalent, or nearly so. The real trivalent ion has no moment in its ground state, since its orbital moment, which is left out here, cancels its spin. r²SCAN also puts its one empty majority-spin 4f level at or just above the Fermi level, which closes any real gap or makes it far too narrow.", "The magnetic order is undecided, since the lowest states are too close to rank with confidence."]}, "run_times": {"this_property": ["r²SCAN single point with electric field gradients (12 atoms, 196 k-points, spin-polarised): 23 s on 16 vCPUs (AMD EPYC)."]}}